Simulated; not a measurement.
{"formula": "TlInTe2", "space_group": "I4/mcm", "property": "relaxed structure and ground state", "method": {"name": "PBEsol", "program": "VASP 6.6.1", "in_general": "The crystal is relaxed with density functional theory in VASP, a plane-wave PAW code, using PBEsol, a GGA functional, with spin. DFT starts from a learned potential's guess (PET-MAD or PET-OMat) where that lies near the starting structure, and from the starting structure too where the guess goes far. A few collinear magnetic orders are tried wherever a moment survives, and the relaxation keeps the starting symmetry unless such an order lowers it. All this is at 0 K, for perfectly ordered crystals, without zero-point energy, spin–orbit coupling, a Hubbard U or long-range dispersion forces. VASP gives the energies, forces and stresses, and our own optimiser moves the atoms and the cell, with the stress corrected for the finite cutoff.", "caveats": ["Spin–orbit coupling, which is left out, may narrow or close this gap. In our tests on 202 insulators with thallium, pooled over methods from PBE and r²SCAN to hybrids and G₀W₀, it took 0.15 eV off the gap in the median, and up to 1.0."]}, "structure": {"cell": {"a": 8.406, "c": 7.13}, "sites": [["Tl", "4a", 0, 0, 0.25], ["In", "4b", 0, 0.5, 0.25], ["Te", "8h", 0.1847, 0.6847, 0]], "relaxed_in": "PBEsol", "starting_structure": "a measured one from the Crystallography Open Database", "before_relaxation": {"space_group": "I4/mcm", "cell": {"a": 8.478, "c": 7.185}, "sites": [["Tl", "4a", 0, 0, 0.25], ["In", "4b", 0, 0.5, 0.25], ["Te", "8h", 0.18, 0.68, 0]]}}, "values": {"volume_Å3_per_atom": 31.48, "density_g_per_cm3": 7.57, "formation_energy_eV_per_atom": -0.325, "band_gap_eV": 0.16, "least_direct_gap_eV": 0.39, "magnetic_order": "none"}, "measured": ["Measured at an unlisted temperature: a = 8.478 Å and c = 7.185 Å (Banys et al., Materials Letters 9, 269, 1990; COD 1537729). The relaxed volume is 2.4% smaller. In the measured cell, the relaxed fractional coordinates put every atom within 0.06 Å of its measured place."], "notes_on_the_results": {"notes": ["Relaxed TlInTe₂: space group I4/mcm, 8 atoms in the primitive cell, 31.48 Å³ per atom, 7.57 g/cm³", "Neighbours: Tl has 8 Te at 3.55 Å and 2 Tl at 3.56 Å. In has 4 Te at 2.83 Å [InTe₄ tetrahedron, angles 102 to 113°]. Te has 2 In at 2.83 Å (78° apart) and 4 Tl at 3.55 Å. The shortest In–In distance is 3.56 Å.", "Formation energy: −0.325 eV per atom, from hcp Tl (space group P6_3/mmc), tetragonal In (space group I4/mmm) and trigonal Te (space group P3_121).", "Magnetism: no moments survive from a start with parallel spins.", "Band gap (PBEsol): 0.16 eV, indirect, from the zone-boundary point k = (1, 0, 0) to a point near k = (0.5, 0.5, 0.26). The least direct gap is 0.39 eV, at a point near k = (1, 0, 0.12). Spin–orbit coupling, which is left out, may narrow or close this gap. In our tests on 202 insulators with thallium, pooled over methods from PBE and r²SCAN to hybrids and G₀W₀, it took 0.15 eV off the gap in the median, and up to 1.0. Here k is in the reciprocal axes of the conventional cell."]}, "run_times": {"this_calculation": ["VASP, PBEsol single point (8 atoms, 3×3×3 k-mesh, spin-polarised, light settings): 37 s on 16 vCPUs (AMD EPYC).", "The learned potential PET-OMat, finite-difference Hessian to precondition DFT's relaxation, 2 runs (8 atoms): 8 to 9 s each on 4 vCPUs (AMD EPYC).", "VASP, PBEsol relaxation, 2 runs (8 atoms): 89 s (3×3×3 k-mesh, 5 steps) and 1.9 min (5×5×5 k-mesh, 3 steps) on 16 vCPUs.", "VASP, PBEsol single point with band energies (8 atoms, 5×5×5 k-mesh, bands at 125 k-points): 3.6 min on 16 vCPUs (AMD EPYC).", "Together these used 2.1 vCPU-hours."]}}